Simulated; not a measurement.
{"formula": "BaCaMnTe3", "space_group": "Cmcm", "property": "altermagnetism and spin splitting", "method": {"name": "r²SCAN+rVV10", "program": "dft", "known_error": "Its classing of a given order agreed with a second analysis for all 137 antiferromagnets in our tests, so it is as sure as the calculated order and structure."}, "notes": ["In the calculated order, spins are opposed in all of the Mn–Mn pairs at 4.56 Å and in none at 5.92 Å. The real crystal's pattern can be another.", "The values leave out spin–orbit coupling.", "The remaining notes are on the crystal's structure and ground state.", "Without a U, the gap in r²SCAN+rVV10 of a compound with moments on an open d shell can be several times too narrow.", "With spin–orbit coupling a gap in r²SCAN+rVV10 is usually too narrow, so it needn't be nearer the real one than the gap without.", "r²SCAN+rVV10 can choose the wrong magnetic order, or give one to a crystal that really has none."], "caution": "The crystal's structure or ground state is in some doubt; see the notes after the results.", "structure": {"cell": {"a": 4.559, "b": 15.016, "c": 11.677}, "sites": [["Ba", "4c", 0, 0.2487, 0.25], ["Ca", "4a", 0, 0, 0], ["Mn", "4c", 0, 0.532, 0.25], ["Te", "4c", 0, 0.9273, 0.25], ["Te", "8f", 0, 0.3604, 0.565]], "relaxed_in": "r²SCAN+rVV10", "starting_structure": "a calculated one from the Open Quantum Materials Database"}, "values": {"is_altermagnet": false, "largest_spin_moment_within_a_sphere_μB": 4.28}, "ground_state": {"method": "r²SCAN+rVV10", "program": "dft", "energy_above_hull_meV_per_atom": 10, "magnetic_order": "antiferromagnetic"}, "notes_on_the_results": {"notes": ["It isn't an altermagnet, since a translation takes one spin's atoms to the other's, which makes the two spins' bands the same at every k-point. None of the orders that were searched is one.", "The remaining notes are on the crystal's structure and ground state.", "The ground state's band edges weren't searched for again with spin–orbit coupling, so its gap with that may be too wide."]}}